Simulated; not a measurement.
{"formula": "CsScGeS4", "space_group": "P2_1/m", "property": "spin–orbit splittings at the band edges", "method": {"name": "r²SCAN with spin–orbit coupling", "program": "dft", "known_error": "In our tests on 11 semiconductors with no atom heavier than tellurium, r²SCAN's split-off energies were typically 5% under the measured ones (in Carrier and Wei, arXiv:cond-mat/0403409), while its gaps are usually too narrow, and its spin splittings have had only one test against measurement (Sakano et al., arXiv:1205.3005)."}, "notes": ["The bands, and so the gap, were made self-consistent with spin–orbit coupling, with no atom moved.", "The crystal has an inversion, which with time reversal keeps every level twofold, so no band's spins are split.", "Coordinates of k are in the reciprocal axes of the conventional cell.", "The remaining notes are on the crystal's structure and ground state.", "The gap in r²SCAN+rVV10 is typically 20 to 30% too narrow, by our tests."], "values": {"r²SCAN_gap_without_the_coupling_eV": 1.99, "r²SCAN_gap_with_the_coupling_eV": 1.99, "valence_top_at": "near k = (0.29, 0, −0.29)", "conduction_bottom_at": "zone-boundary point k = (0.5, 0, −0.5)", "valence_spin_splitting_meV": 0, "valence_spin_splitting_coefficient_α_eV_Å": 0, "conduction_spin_splitting_meV": 0, "conduction_spin_splitting_coefficient_α_eV_Å": 0}, "structure": {"cell": {"a": 6.197, "b": 6.672, "c": 9.29, "beta": 109.74}, "sites": [["Cs", "2e", 0.2533, 0.25, 0.4466], ["Sc", "2e", 0.2832, 0.25, 0.9548], ["Ge", "2e", 0.7272, 0.25, 0.8464], ["S", "2e", 0.9282, 0.25, 0.694], ["S", "2e", 0.9727, 0.25, 0.0776], ["S", "4f", 0.4815, -0.0037, 0.8149]], "relaxed_in": "r²SCAN+rVV10", "starting_structure": "a calculated one from the Alexandria database"}, "ground_state": {"method": "r²SCAN+rVV10", "program": "dft", "energy_above_hull_meV_per_atom": 36, "magnetic_order": "none"}, "notes_on_the_results": {"notes": ["Without the coupling, neither edge is a threefold level that lies clear of the other bands, so no split-off energy is given."]}, "run_times": {"this_property": ["r²SCAN single point (14 atoms, 24 k-points): 11 s on 4 vCPUs (Intel Xeon).", "r²SCAN single point (14 atoms, 120 k-points): 6 s on 16 vCPUs (Intel Xeon).", "r²SCAN single point with band energies (14 atoms, 24 k-points, bands at 88 k-points): 12 s on 16 vCPUs (Intel Xeon).", "r²SCAN single point with band energies (14 atoms, 24 k-points, bands at 28 k-points): 21 s on 4 vCPUs (Intel Xeon).", "r²SCAN+SOC single point with band energies (14 atoms, 24 k-points, with a search for the band edges over many further k-points): 21 s on 16 vCPUs (Intel Xeon).", "Together these used 13 vCPU-minutes."]}}